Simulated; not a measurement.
{"formula": "Al2O3", "crystal": "Al2O3", "space_group": "R-3c", "property": "how much a point defect lowers the lattice thermal conductivity", "of": {"defect": "Co on Al's site", "site": "12c (0, 0, 0.1482)", "charge": -1, "unpaired_electrons": 3, "guest's_distance_from_that_site_in_r²SCAN_Å": 0.11, "masses_amu": {"Co": 58.9, "Al": 27.0}, "1e20_per_cm3_as_percent_of_the_atoms": 0.085}, "series": ["Defects on Al's site in Al2O3, at a charge of −1, as scatterers of heat", "Co on Al's site in Al2O3, at each charge, as a scatterer of heat", "Co on Al's site in different crystals, at a charge of −1, as a scatterer of heat"], "method": {"programs": "VASP 6.6.1 for the forces, phono3py 4.13 for three-phonon scattering and the Boltzmann equation, FourPhonon 1.3 for four-phonon scattering, and our own scripts for the sum over the three lowest branches, isotope scattering (by Tamura's formula), relaxations, force constants and T-matrix", "steps": ["The defect's spin and starting structure were taken from a separate search of ours in VASP, among several structures. By that search's energies in r²SCAN, set against HSE06's band edges, this is its stable charge for Fermi levels from 3.98 to 6.76 eV above the valence-band top, in a gap of 8.11 eV.", "It was relaxed in r²SCAN in supercells of 80 and 160 sites, and from r²SCAN's structure in HSE06 and in PBEsol in 80, each at that method's own lattice constants, in a uniform background charge, with its spin held. Its distances and stretching constants are given for the large supercell in r²SCAN, and for the small one in the other two. ", "In each of those, force constants were calculated for the guest and its first neighbours, and for any far-moved or spin-bearing atoms and their neighbours, by moves of ±0.02 Å, with symmetry used for equivalent atoms. In r²SCAN's small supercell that was done for the nearest 11 atoms, out to about the second neighbours, and every method takes the outer ones' part from there. HSE06 and PBEsol take the change from the small supercell to the large one from r²SCAN. Further out, to about 8 Å, the change in the force constants comes from the defect's strain and the pure crystal's third-order constants.", "Each phonon's rate of scattering is the T-matrix's, which holds to all orders for one defect in an endless crystal (after Mingo and others, 2010). It's averaged over the defect's orientations, multiplied by the concentration, and added to the phonon's other rates. A rate that is given for a frequency is a weighted mean over the phonons within about 12% of it, each scaled to it as the fourth power (or within about 20% and as the square, for the pure crystal's). So near a sharp resonance it can be far from the rate at that very frequency. Mass and bonds interfere, so their separate parts don't add up to the whole. A resonance here is a frequency at which one scattering channel's phase shift rises through an odd multiple of π/2, where that channel scatters as strongly as it can. It may be sharp or very broad, and is counted only if the shift goes on by at least 0.1π before it falls back. The shifts are found with the crystal's spectrum smoothed over about 0.2% of its highest frequency, so a resonance that needs a sharper feature of that spectrum, such as a flat band's edge, isn't counted. In 200 tests on coarser grids of frequencies and wavevectors, 96% gave the same result within 3%. In the others the lowest resonance moved by up to 60%, or was found on only one grid.", "The pure crystal was relaxed in each method, at 0 K and with no thermal expansion. HSE06's was relaxed in r²SCAN with the hybrid's change in the forces and stress added, as found in a supercell of 80 atoms.", "Its harmonic force constants come from moving each atom by ±0.02 Å, in r²SCAN in a supercell of 160 atoms. HSE06's and PBEsol's are those, plus the method's own difference from r²SCAN in 80 atoms. Each supercell has one k-point, away from Γ, and a cutoff of 420 eV. The dipoles' long-range part has VASP's Born charges in PBEsol, and the electronic permittivity in r²SCAN from our DFT code. It's multiplied by 1.01 in HSE06 and 0.92 in PBEsol, as fitted to their distant force constants.", "Its third- and fourth-order constants were fitted to the forces in small, randomly shaken supercells, in r²SCAN and in PBEsol. HSE06 has no fit of its own. It takes r²SCAN's, with the third order multiplied by 0.99, the ratio of the two methods' cubic forces in one shaken supercell.", "The conductivity is the lattice's alone, with three-phonon, four-phonon and natural isotope scattering, and is a mean over directions unless one is named. Relaxation times were summed over a mesh of 2,535 wavevectors, except in the three lowest branches, which our own script summed over 6,000 distinct ones that crowd towards Γ. There the three- and four-phonon rates are interpolated, with the three-phonon ones near Γ calculated on meshes two and four times as fine. For longer waves than were calculated, both are taken to fall as the square of the frequency. What the full solution of the Boltzmann equation adds to the relaxation times' result was taken from a mesh of 441 wavevectors, and the tunnelling between branches was added."], "known_error": "This method missed our pass mark against measurements at 300 K. For 11 impurities that give few free carriers, r²SCAN's added thermal resistivity is typically off by a factor of 1.6, either way, where the mark was 1.5. The worst three are off by 2.5 to 3, and the conductivity itself typically by 22%. Of 21 pairs of their samples that differ clearly, 15 are in the right order. A twelfth impurity gave no result. No oxide is in that check. It's much worse for dopants that give free carriers. For five in Si, 3C-SiC and GaN, the measured added resistivity is typically four times r²SCAN's, and can be far more, probably because the carriers' own scattering is left out. So these values aren't those of a crystal with that many free carriers. The change in the force constants is cut off beyond the nearest atoms, in every method alike. Against r²SCAN's own forces for a frozen sound wave, on ten dopants, that put the bonds' part of the scattering off by about 10% in the middle of the acoustic band, and by a typical factor of 1.5 (2.7 at worst) at the lowest frequencies tested, either way. Against published calculations of 12 defects, r²SCAN's added resistivity is within 40% for nine. For three shallow dopants it's about two to four times smaller than theirs, which we haven't explained."}, "results": {"r²SCAN": {"mean_conductivity_at_300_K_without_free_carriers_W_per_m_K": {"pure": 38.8, "1e17 per cm³": 38.8, "1e18 per cm³": 38.7, "1e19 per cm³": 37.9, "1e20 per cm³": 32.3, "1e21 per cm³": 19.6}, "defects_per_cm3_that_lower_it_by": {"a tenth": 4.9e+19, "half": "over 1e21"}, "with_1e20_defects_per_cm3": {"fall_at_300_K_percent": 17, "added_thermal_resistivity_at_300_K_m_K_per_kW": 5.2, "conductivity_at_300_K_with_part_of_the_scattering_W_per_m_K": {"the change of mass alone": 35.4, "the change of the bonds alone": 36.1}, "other_conductivities_W_per_m_K": {"across c, at 300 K": {"pure": 38.9, "with_defects": 32.6}, "along c, at 300 K": {"pure": 38.7, "with_defects": 31.6}, "at 200 K": {"pure": 76.0, "with_defects": 56.2}, "at 400 K": {"pure": 26.5, "with_defects": 23.3}, "at 600 K": {"pure": 16.7, "with_defects": 15.5}, "with boundaries that limit free paths to 20 nm, at 300 K": {"pure": 13.3, "with_defects": 11.6}, "with boundaries that limit free paths to 100 nm, at 300 K": {"pure": 22.5, "with_defects": 18.4}, "with boundaries that limit free paths to 1000 nm, at 300 K": {"pure": 32.2, "with_defects": 26.1}}, "below_which_half_of_the_heat_is_carried_by_relaxation_times_at_300_K": {"frequency_THz": {"pure": 5.1}, "free_path_nm": {"pure": 53}}, "mean_scattering_rates_of_phonons_at_300_K_per_ns": {"2 THz": {"by_the_defects": 0.27, "by_their_mass_alone": 0.11, "by_their_bonds_alone": 0.12, "in_the_pure_crystal": 33}, "3 THz": {"by_the_defects": 1.8, "by_their_mass_alone": 0.69, "by_their_bonds_alone": 0.62, "in_the_pure_crystal": 75}, "4 THz": {"by_the_defects": 10, "by_their_mass_alone": 3.1, "by_their_bonds_alone": 2.1, "in_the_pure_crystal": 130}, "6 THz": {"by_the_defects": 140, "by_their_mass_alone": 54, "by_their_bonds_alone": 17, "in_the_pure_crystal": 260}, "8 THz": {"by_the_defects": 99, "by_their_mass_alone": 78, "by_their_bonds_alone": 50, "in_the_pure_crystal": 360}, "12 THz": {"by_the_defects": 110, "by_their_mass_alone": 35, "by_their_bonds_alone": 95, "in_the_pure_crystal": 350}}}, "lowest_resonance": {"frequency_THz": 5.5}, "the_guest's_neighbours": [{"to": "3 O", "distance_Å": 1.96, "stretching_constant_eV_per_Å2": 7.8}, {"to": "3 O", "distance_Å": 2.14, "stretching_constant_eV_per_Å2": 2.3}], "Al's_neighbours_in_the_pure_crystal": [{"to": "3 O", "distance_Å": 1.85, "stretching_constant_eV_per_Å2": 6.7}, {"to": "3 O", "distance_Å": 1.97, "stretching_constant_eV_per_Å2": 1.5}], "principal_stiffnesses_against_moving_that_atom_alone_eV_per_Å2": {"Co": [12.6, 19.3, 19.3], "Al in the pure crystal": [20.3, 23.0, 23.0]}}, "HSE06": {"mean_conductivity_at_300_K_without_free_carriers_W_per_m_K": {"pure": 36.7, "1e17 per cm³": 36.7, "1e18 per cm³": 36.6, "1e19 per cm³": 35.8, "1e20 per cm³": 31.0, "1e21 per cm³": 19.2}, "defects_per_cm3_that_lower_it_by": {"a tenth": 5.5e+19, "half": "over 1e21"}, "with_1e20_defects_per_cm3": {"fall_at_300_K_percent": 15, "added_thermal_resistivity_at_300_K_m_K_per_kW": 5.0, "conductivity_at_300_K_with_part_of_the_scattering_W_per_m_K": {"the change of mass alone": 33.6, "the change of the bonds alone": 34.5}, "other_conductivities_W_per_m_K": {"across c, at 300 K": {"pure": 36.7, "with_defects": 31.3}, "along c, at 300 K": {"pure": 36.6, "with_defects": 30.4}, "at 200 K": {"pure": 71.3, "with_defects": 54.0}, "at 400 K": {"pure": 25.2, "with_defects": 22.4}, "at 600 K": {"pure": 15.9, "with_defects": 14.8}, "with boundaries that limit free paths to 20 nm, at 300 K": {"pure": 12.9, "with_defects": 11.3}, "with boundaries that limit free paths to 100 nm, at 300 K": {"pure": 21.5, "with_defects": 17.9}, "with boundaries that limit free paths to 1000 nm, at 300 K": {"pure": 30.5, "with_defects": 25.2}}, "below_which_half_of_the_heat_is_carried_by_relaxation_times_at_300_K": {"frequency_THz": {"pure": 5.1}, "free_path_nm": {"pure": 51}}, "mean_scattering_rates_of_phonons_at_300_K_per_ns": {"2 THz": {"by_the_defects": 0.26, "by_their_mass_alone": 0.12, "by_their_bonds_alone": 0.11, "in_the_pure_crystal": 35}, "3 THz": {"by_the_defects": 1.7, "by_their_mass_alone": 0.73, "by_their_bonds_alone": 0.57, "in_the_pure_crystal": 80}, "4 THz": {"by_the_defects": 9.6, "by_their_mass_alone": 3.3, "by_their_bonds_alone": 1.9, "in_the_pure_crystal": 140}, "6 THz": {"by_the_defects": 130, "by_their_mass_alone": 58, "by_their_bonds_alone": 15, "in_the_pure_crystal": 280}, "8 THz": {"by_the_defects": 96, "by_their_mass_alone": 76, "by_their_bonds_alone": 47, "in_the_pure_crystal": 380}, "12 THz": {"by_the_defects": 100, "by_their_mass_alone": 34, "by_their_bonds_alone": 90, "in_the_pure_crystal": 380}}}, "lowest_resonance": {"frequency_THz": 5.6}, "the_guest's_neighbours": [{"to": "3 O", "distance_Å": 1.96, "stretching_constant_eV_per_Å2": 8.1}, {"to": "3 O", "distance_Å": 2.13, "stretching_constant_eV_per_Å2": 2.3}], "Al's_neighbours_in_the_pure_crystal": [{"to": "3 O", "distance_Å": 1.85, "stretching_constant_eV_per_Å2": 6.4}, {"to": "3 O", "distance_Å": 1.97, "stretching_constant_eV_per_Å2": 1.4}], "principal_stiffnesses_against_moving_that_atom_alone_eV_per_Å2": {"Co": [13.0, 19.6, 19.6], "Al in the pure crystal": [19.9, 22.7, 22.7]}}, "PBEsol": {"mean_conductivity_at_300_K_without_free_carriers_W_per_m_K": {"pure": 35.9, "1e17 per cm³": 35.9, "1e18 per cm³": 35.8, "1e19 per cm³": 35.0, "1e20 per cm³": 29.8, "1e21 per cm³": 18.0}, "defects_per_cm3_that_lower_it_by": {"a tenth": 4.8e+19, "half": "over 1e21"}, "with_1e20_defects_per_cm3": {"fall_at_300_K_percent": 17, "added_thermal_resistivity_at_300_K_m_K_per_kW": 5.7, "conductivity_at_300_K_with_part_of_the_scattering_W_per_m_K": {"the change of mass alone": 32.9, "the change of the bonds alone": 33.3}, "other_conductivities_W_per_m_K": {"across c, at 300 K": {"pure": 36.1, "with_defects": 30.3}, "along c, at 300 K": {"pure": 35.5, "with_defects": 28.9}, "at 200 K": {"pure": 69.5, "with_defects": 51.3}, "at 400 K": {"pure": 24.7, "with_defects": 21.6}, "at 600 K": {"pure": 15.6, "with_defects": 14.4}, "with boundaries that limit free paths to 20 nm, at 300 K": {"pure": 12.7, "with_defects": 11.1}, "with boundaries that limit free paths to 100 nm, at 300 K": {"pure": 21.2, "with_defects": 17.3}, "with boundaries that limit free paths to 1000 nm, at 300 K": {"pure": 29.9, "with_defects": 24.2}}, "below_which_half_of_the_heat_is_carried_by_relaxation_times_at_300_K": {"frequency_THz": {"pure": 5.0}, "free_path_nm": {"pure": 49}}, "mean_scattering_rates_of_phonons_at_300_K_per_ns": {"2 THz": {"by_the_defects": 0.33, "by_their_mass_alone": 0.13, "by_their_bonds_alone": 0.17, "in_the_pure_crystal": 36}, "3 THz": {"by_the_defects": 2.3, "by_their_mass_alone": 0.81, "by_their_bonds_alone": 0.84, "in_the_pure_crystal": 81}, "4 THz": {"by_the_defects": 14, "by_their_mass_alone": 3.7, "by_their_bonds_alone": 2.8, "in_the_pure_crystal": 140}, "6 THz": {"by_the_defects": 140, "by_their_mass_alone": 65, "by_their_bonds_alone": 26, "in_the_pure_crystal": 280}, "8 THz": {"by_the_defects": 96, "by_their_mass_alone": 71, "by_their_bonds_alone": 53, "in_the_pure_crystal": 360}, "12 THz": {"by_the_defects": 100, "by_their_mass_alone": 32, "by_their_bonds_alone": 93, "in_the_pure_crystal": 380}}}, "lowest_resonance": {"frequency_THz": 5.2}, "the_guest's_neighbours": [{"to": "3 O", "distance_Å": 1.95, "stretching_constant_eV_per_Å2": 7.1}, {"to": "3 O", "distance_Å": 2.13, "stretching_constant_eV_per_Å2": 2.3}], "Al's_neighbours_in_the_pure_crystal": [{"to": "3 O", "distance_Å": 1.86, "stretching_constant_eV_per_Å2": 6.4}, {"to": "3 O", "distance_Å": 1.97, "stretching_constant_eV_per_Å2": 1.6}], "principal_stiffnesses_against_moving_that_atom_alone_eV_per_Å2": {"Co": [11.7, 17.2, 17.2], "Al in the pure crystal": [19.0, 21.7, 21.7]}}}, "agreement": "At 300 K, 1e20 of these defects per cm³ lower the mean conductivity by 17% in r²SCAN, 15% in HSE06 and 17% in PBEsol. So the methods agree closely on the added resistivity, whose largest value is 1.14 times the smallest. Beside that of the Al that it replaces, the guest's mean stiffness is 23% lower in r²SCAN, 20% lower in HSE06 and 26% lower in PBEsol. In every method the changes of mass and of the bonds scatter about equally. The lowest resonance is at 5.5 THz in r²SCAN, 5.6 THz in HSE06 and 5.2 THz in PBEsol.", "structure": {"host": {"cell_in_Å": {"r²SCAN": {"a": 4.754, "c": 12.98}, "HSE06": {"a": 4.751, "c": 12.973}, "PBEsol": {"a": 4.773, "c": 13.008}}, "sites_in_r²SCAN": [["Al", "12c", 0.0, 0.0, 0.1482], ["O", "18e", 0.3063, 0.0, 0.25]], "starting_structure": "a measured one from the Crystallography Open Database"}, "the_guest's_place_in_r²SCAN_as_fractions_of_the_cell": [0.0, 0.0, 0.139], "nearby_atoms_in_r²SCAN_in_Å_from_the_guest_with_x_along_a_and_y_in_the_plane_of_a_and_b": [["Co", 0.0, 0.0, 0.0], ["O", 1.01, 1.49, -0.76], ["O", -1.8, 0.13, -0.76], ["O", 0.79, -1.62, -0.76], ["O", 1.52, 0.02, 1.51], ["O", -0.77, 1.31, 1.51], ["O", -0.74, -1.32, 1.51], ["Al", 0.0, 0.0, 2.7], ["Al", -2.35, 1.35, 0.59], ["Al", 0.0, -2.71, 0.59], ["Al", 2.35, 1.36, 0.59]]}, "notes": {"on all the methods": ["These values are for this defect alone, spread at random, with no clusters or precipitates. The higher concentrations may be far more than the crystal can dissolve.", "A charged defect comes with free carriers or with other defects that balance its charge, and their own scattering is left out, as is any heat that carriers conduct. For a shallow dopant, the free carriers can scatter more than the dopant does.", "The charge's pull on the ions is included only within the supercell. In 16 tests in r²SCAN, carrying it on to 11 Å by Coulomb's law typically raised the added resistivity by about 10% (from −4 to +21%), so it's probably a little low here, unless other charges screen that pull. The rates at the lowest frequencies typically rose by half, and at most nearly threefold, while some others fell. In 56 more tests it moved the lowest resonance by over 10% in about a tenth, and at most by a factor of two.", "Scattering by the defect's spin, or by its hopping between equivalent distortions, is left out.", "Spin–orbit coupling is left out.", "In r²SCAN, the added resistivity at 1e20 per cm³ changes by 0.31% without the finest mesh of wavevectors, by relaxation times, and by 0.52% if the second neighbours' own force constants come from the strain alone.", "One of the pure crystal's shear moduli can be found from its long waves in two ways, which elasticity requires to agree. As speeds of sound, they differ by 7% in r²SCAN, probably from errors in the supercell's most distant force constants. ", "The pure crystal's own force constants and scattering rates were calculated once beforehand, in 304 core-hours, which the runs below leave out.", "VASP prints its BRMIX warning once in a charged cell's first, rough run, since that starts from neutral atoms' density. That one is harmless."]}, "run_times": ["r²SCAN relaxation in VASP (80 atoms): 434 s on 16 vCPUs (AMD EPYC).", "r²SCAN force constants in VASP, 2 runs (80 atoms): 654 to 2,700 s each on 16 vCPUs (AMD EPYC).", "the change in the force constants, and the supercell's stability, 4 runs: 2 s each on 4 vCPUs (AMD EPYC).", "r²SCAN relaxation in VASP (160 atoms): 831 s on 32 vCPUs (Intel Xeon).", "r²SCAN force constants in VASP, 3 runs (160 atoms): 1,180 to 2,006 s each on 32 vCPUs (AMD EPYC, Intel Xeon).", "the T-matrix, and the Boltzmann equation in phono3py, 3 runs: 178 to 188 s each on 16 vCPUs (Intel Xeon).", "the scattering's phase shifts, for any resonances, 3 runs: 68 to 76 s each on 16 vCPUs (AMD EPYC, Intel Xeon).", "HSE06 relaxation in VASP (80 atoms): 3,827 s on 16 vCPUs (AMD EPYC).", "HSE06 single point, with the orbitals' phases, in VASP (80 atoms): 2,957 s on 16 vCPUs (AMD EPYC).", "HSE06 force constants in VASP, 3 runs (80 atoms): 10,052 to 12,901 s each on 16 vCPUs (AMD EPYC).", "PBEsol relaxation in VASP (80 atoms): 192 s on 16 vCPUs (AMD EPYC).", "PBEsol force constants in VASP (80 atoms): 1,027 s on 16 vCPUs (AMD EPYC)."]}